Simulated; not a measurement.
{"formula": "Bi2O2S", "space_group": "C2/c", "property": "spin–orbit splittings at the band edges", "method": {"name": "r²SCAN with spin–orbit coupling", "program": "dft", "known_error": "In our tests on 11 semiconductors with no atom heavier than tellurium, r²SCAN's split-off energies were typically 5% under the measured ones (in Carrier and Wei, arXiv:cond-mat/0403409), while its gaps are usually too narrow, and its spin splittings have had only one test against measurement (Sakano et al., arXiv:1205.3005)."}, "notes": ["The bands, and so the gap, were made self-consistent with spin–orbit coupling, with no atom moved.", "The crystal has an inversion, which with time reversal keeps every level twofold, so no band's spins are split.", "Coordinates of k are in the reciprocal axes of the conventional cell.", "The remaining notes are on the crystal's structure and ground state.", "Without spin–orbit coupling, the gap in r²SCAN of a compound of Pb, Bi or Po can be far wider than the real one, as it is in PbTe and Bi₂Te₃.", "With spin–orbit coupling a gap in r²SCAN is usually too narrow, so it needn't be nearer the real one than the gap without."], "caution": "The crystal's structure or ground state is in some doubt; see the notes after the results.", "structure": {"cell": {"a": 9.629, "b": 7.86, "c": 6.748, "beta": 127.72}, "sites": [["Bi", "8f", 0.1547, 0.1537, 0.1722], ["O", "8f", 0.1282, 0.091, 0.5052], ["S", "4e", 0, 0.6383, 0.25]], "relaxed_in": "r²SCAN", "starting_structure": "a calculated one from the Alexandria database"}, "values": {"r²SCAN_gap_without_the_coupling_eV": 1.7, "r²SCAN_gap_with_the_coupling_eV": 1.4, "valence_top_at": "near k = (0.01, 0.51, −0.01)", "conduction_bottom_at": "near k = (0, 0.83, 0)", "valence_spin_splitting_meV": 0, "valence_spin_splitting_coefficient_α_eV_Å": 0, "conduction_spin_splitting_meV": 0, "conduction_spin_splitting_coefficient_α_eV_Å": 0}, "ground_state": {"method": "r²SCAN", "program": "dft", "energy_above_hull_meV_per_atom": 124, "magnetic_order": "none"}, "notes_on_the_results": {"notes": ["Without the coupling, neither edge is a threefold level that lies clear of the other bands, so no split-off energy is given.", "The remaining notes are on the crystal's structure and ground state.", "The crystal lies 124 meV per atom above another structure of this formula, one from the Materials Project in space group Pnnm."]}, "run_times": {"this_property": ["r²SCAN+SOC single point with band energies (10 atoms, 45 k-points, with a search for the band edges over many further k-points): 13 s on 16 vCPUs (AMD EPYC)."]}}